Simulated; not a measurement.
{"formula": "BaCaVO(PO4)2", "space_group": "P2_1/c", "property": "relaxed structure and formation energy", "method": {"name": "r²SCAN+U (U = 1 eV on V)", "program": "dft", "known_error": "On oxides and halides with a U in our tests, it missed measured formation enthalpies by 0.03 eV per atom and volumes by 1% on average. Its competing phases and elements may have used any of our builds. Put on one zero, their energies agreed within 0.13 meV per atom in nine of ten, but about one magnetic run in fifty ended in another state."}, "notes": ["A learned potential took the relaxation's first steps, and DFT finished it. No distortion of lower symmetry was looked for, except any that an order of spins or orbitals brings, so the crystal may be unstable against one.", "The hull is built from a list of measured and predicted phases of these elements, in the same method. Most of those were relaxed by a learned potential and then loosely by DFT, which in a few left the potential's cell as it was.", "The energies of the metals with a U, and of O₂, F₂ and Cl₂, each have a shift that is fitted to measured formation enthalpies.", "A label such as P1 counts that element's sites, in the structure's order.", "Our list of phases has no other structure of this formula, so none was compared.", "In our tests on six oxides and oxyhalides of Ti or V with one d electron, the gap in r²SCAN with a U was 0.1 to 0.7 eV too narrow in three, but about 0.8 too wide in the three whose measured gaps are only 0.1 to 0.2 eV.", "r²SCAN+U can choose the wrong magnetic order, or give one to a crystal that really has none.", "A U can give moments to a compound with one d electron that really has none, as it does the metal SrVO₃, and VO₂, whose ions really pair."], "caution": "Some of these results are doubtful; see the notes after them.", "values": {"formation_energy_eV_per_atom": -2.986, "energy_above_hull_meV_per_atom": 0, "band_gap_eV": 2.3, "gap_is_direct": false, "least_direct_gap_eV": 2.33, "density_g_per_cm3": 3.95, "volume_Å3_per_atom": 13.05, "magnetic_order": "ferromagnetic", "kind_of_order_is_decided_in_this_method": false, "net_moment_μB_per_formula_unit": 1.0, "dimensions_of_bonding": 3, "is_polar": false, "nearest_neighbours_Å": {"P–O": 1.51, "V–O": 1.61, "Ca–O": 2.31, "Ba–O": 2.65}, "neighbours": {"Ba": "10 O at 2.65 to 3.11 Å [1 more O at 3.64 Å]", "Ca": "8 O at 2.31 to 2.59 Å", "V": "6 O (1 at 1.61, 4 at 1.96 to 2.02 and 1 at 2.37 Å) [VO₆ octahedron, uneven bonds, angles 67 to 102°]", "P1 and P2": "4 O at 1.51 to 1.58 Å", "O1 and O6": "1 P at 1.52 Å, 1 Ca at 2.42 to 2.54 Å and 2 Ba at 2.80 to 3.11 Å", "O2": "1 P at 1.51 Å, 1 Ca at 2.52 Å and 1 Ba at 2.65 Å", "O3, O4 and O9": "1 P at 1.56 to 1.58 Å, 1 V at 1.96 to 2.02 Å (P–O–V 101 to 131°), 1 Ca at 2.46 to 2.59 Å and 1 Ba at 2.85 to 3.03 Å", "O5": "1 P at 1.53 Å, 1 V at 2.37 Å (P–O–V 88°) and 2 Ba at 2.90 and 2.96 Å", "O7": "1 V at 1.61 Å and 1 Ca at 2.31 Å", "O8": "1 P at 1.55 Å, 1 V at 2.01 Å (P–O–V 136°) and 1 Ca at 2.42 Å"}, "shortest_distances_of_other_pairs_Å": {"Ca–V": 3.51}, "lowest_mixture_of_other_formulas": [{"formula": "Ba2VO(PO4)2", "space_group": "C2/c", "share_of_atoms": 0.5, "formation_energy_eV_per_atom": -2.994}, {"formula": "Ca(VO)2(PO4)2", "space_group": "Fdd2", "share_of_atoms": 0.268, "formation_energy_eV_per_atom": -2.728, "structure_is_from": "the Materials Project"}, {"formula": "Ca3(PO4)2", "space_group": "R3", "share_of_atoms": 0.232, "formation_energy_eV_per_atom": -3.229, "structure_is_from": "the Materials Project"}], "energy_above_that_mixture_meV_per_atom": -8}, "measured": ["Measured at an unlisted temperature: a = 7.300 Å, b = 7.053 Å, c = 14.460 Å and β = 101.43° (Zeitschrift für Naturforschung B 52, 549, 1997; COD 2002825). The relaxed volume is 0.1% larger. In the measured cell, the relaxed fractional coordinates put every atom within 0.03 Å of its measured place.", "Measured: volume 13.03 Å³/atom (diffraction)."], "structure": {"cell": {"a": 7.307, "b": 7.053, "c": 14.474, "beta": 101.62}, "sites": [["Ba", "4e", 0.1211, 0.2347, 0.0718], ["Ca", "4e", 0.3114, 0.0193, 0.8395], ["V", "4e", 0.3456, 0.5155, 0.8323], ["P", "4e", 0.038, 0.7235, 0.1994], ["P", "4e", 0.3779, 0.7241, 0.9989], ["O", "4e", 0.0033, 0.6179, 0.6268], ["O", "4e", 0.1359, 0.5482, 0.1744], ["O", "4e", 0.1522, 0.7141, 0.7979], ["O", "4e", 0.1615, 0.1793, 0.2806], ["O", "4e", 0.2387, 0.5599, 0.9753], ["O", "4e", 0.2837, 0.5827, 0.4956], ["O", "4e", 0.4536, 0.5301, 0.7457], ["O", "4e", 0.4785, 0.201, 0.4076], ["O", "4e", 0.4868, 0.7208, 0.915]], "relaxed_in": "r²SCAN+U (U = 1 eV on V)", "before_relaxation": {"source": "a measured one from the Crystallography Open Database", "space_group": "P2_1/c", "cell": {"a": 7.3, "b": 7.053, "c": 14.46, "beta": 101.43}, "sites": [["Ba", "4e", 0.1205, 0.2351, 0.0714], ["Ca", "4e", 0.3106, 0.02, 0.84], ["V", "4e", 0.3439, 0.5164, 0.8338], ["P", "4e", 0.0379, 0.723, 0.1992], ["P", "4e", 0.3784, 0.7257, 0.9993], ["O", "4e", 0.0036, 0.618, 0.6268], ["O", "4e", 0.1353, 0.5483, 0.173], ["O", "4e", 0.1524, 0.7157, 0.7979], ["O", "4e", 0.1615, 0.179, 0.2806], ["O", "4e", 0.2402, 0.5604, 0.9748], ["O", "4e", 0.2823, 0.5824, 0.4962], ["O", "4e", 0.4534, 0.5295, 0.7475], ["O", "4e", 0.4789, 0.2024, 0.4072], ["O", "4e", 0.4875, 0.7239, 0.9149]]}}, "notes_on_the_results": {"notes": ["The lowest orders that were compared lie within 1 meV per magnetic atom of each other, so in this method the crystal would order only below about 10 K, if at all, unless other pairs of spins couple more strongly.", "Through its 10 O, Ba shares faces with 1 Ba and 1 Ca, edges with 1 Ba, 2 Ca, 1 V and 2 P, and corners with 1 Ca, 3 V and 6 P. Through its 8 O, Ca shares a face with 1 Ba, edges with 2 Ba, 2 V and 3 P, and corners with 1 Ba, 1 V and 1 P. Through its 6 O, V shares edges with 1 Ba, 2 Ca and 1 P, and corners with 3 Ba, 1 Ca and 3 P. Through its 4 O, P1 shares edges with 1 Ba and 2 Ca, and corners with 3 Ba and 2 V. Through its 4 O, P2 shares edges with 1 Ba, 1 Ca and 1 V, and corners with 3 Ba, 1 Ca and 1 V.", "The formation energy is relative to bcc Ba, fcc Ca, V's fitted energy, black P (measured enthalpies usually start from red P or else from white P, which lies higher) and O₂'s fitted energy.", "The relaxed crystal is itself among the listed phases, one from the Materials Project, and the Materials Project or the COD lists a sample in its space group.", "The magnetic order is undecided, since the lowest states are too close to rank with confidence.", "Occupations of the d shells' natural orbitals, out of 1 for each spin, with U = 1 eV on V: V, majority 0.99, 0.36, 0.28 × 2, 0.23 and minority 0.31, 0.23, 0.22, 0.21, 0.08.", "The electrons with a U may settle in several states, and this is the lowest that a search found in this cell.", "The band gap is indirect, from the zone-boundary point k = (0, 0.5, 0) to the zone-boundary point k = (0, 0, 0.5). Both edges of the gap belong to the majority spin. The least direct gap within one spin lies at a point near k = (0, 0.27, 0). Here k is in the reciprocal axes of the conventional cell."]}, "run_times": {"relaxation_and_ground_state": ["The learned potential PET-OMat, first guess at the structure, which DFT may not use (56 atoms): 14 s on 4 vCPUs (AMD EPYC).", "r²SCAN+U single point, 2 runs (56 atoms, spin-polarised): 53 s (12 k-points) and 2.0 min (8 k-points, light settings) on 4 vCPUs.", "r²SCAN+U single point, 20 runs: from 9 s (56 atoms, 18 k-points, light settings) to 7.9 min (56 atoms, 60 k-points, spin-polarised) on 16 vCPUs, summing to 21 min.", "r²SCAN+U single point, 2 runs (112 atoms, 9 k-points, spin-polarised, light settings): 5 s each on one H100 GPU.", "r²SCAN+U search for the lowest filling of the orbitals, 2 runs (56 atoms, 4 k-points, spin-polarised, light settings): 36 to 59 s each on 4 vCPUs (Intel Xeon).", "r²SCAN+U relaxation (56 atoms, 12 k-points, spin-polarised, 7 steps): 44 s on 16 vCPUs (AMD EPYC).", "r²SCAN+U single point with band energies (56 atoms, 60 k-points, bands at 60 k-points, spin-polarised): 6 s on one H100 GPU.", "r²SCAN+U single point with band energies (56 atoms, 60 k-points, bands at 41 k-points, spin-polarised): 3.2 min on 16 vCPUs (Intel Xeon).", "Together these used 6.9 vCPU-hours and 16 s of an H100."]}}